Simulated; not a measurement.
{"formula": "AgFeF5", "space_group": "C2/c", "property": "lattice thermal conductivity", "of": {"temperature_K": 300}, "method": {"name": "the phonons' Boltzmann equation with three-phonon, four-phonon and isotope scattering but none by spins, and wave-like tunnelling between branches, on forces from r²SCAN+U", "program": "The DFT code, phono3py 4.13 and FourPhonon 1.3, with our own scripts for the force constants", "known_error": "In our test of r²SCAN near 300 K on 7 crystals with such strongly damped phonons, it was typically a factor of 1.4 from the measured value, and mostly too low. None of those was a metal or a magnet, or held hydrogen."}, "notes": ["The crystal is taken as perfectly ordered, and any mixing of its elements on one kind of site, as in a solid solution, would usually lower the conductivity, and greatly if their masses differ widely.", "The conductivity is a mean over directions, for the perfect lattice as it is at 0 K, whether or not that survives to this temperature.", "The force constants were fitted to the forces in 100 randomly displaced supercells, with Born charges found by perturbation theory with PBEsol+U, on the crystal as relaxed in that, with a U of 5 eV on Ag and 3.5 eV on Fe.", "The forces are those of the antiferromagnetic state that was calculated, at 0 K. Heat that the spins carry is left out, and so is their scattering of phonons. That scattering would lower the lattice's part, above all where the spins are disordered. In our test at 300 K, MnF₂, MnO and MnTe, and NiO and Fe₂O₃ with a U, came out at 0.7 to 1.4 times their measured conductivities, but Cr₂O₃ at 3.4 times.", "The strongest bonds set the cubic forces' share, which says little of a loosely held atom.", "The carriers' medians are weighted by the heat that each mode carries, and that of the free path needn't be the product of the other two. These medians follow whichever modes still carry the heat, so more scattering can raise them.", "The carriers' speed along a direction is only its part that way, and the figures that name no direction are of the mean.", "Branches are counted from the lowest at each wavevector.", "The phonons' mesh has 686 wavevectors, and a listed mode's share of the heat is that of all its equivalent wavevectors together. The modes nearest Γ also stand for the longer waves that the mesh misses, so their shares, and those of the lowest frequencies, depend on the mesh. The four-phonon rates are sampled at random, so the lifetime and share of a mode that is scattered mostly that way can be far off.", "Tunnelling between branches is in the conductivity, and is left out of the shares of the heat and of the medians.", "An element's sites are numbered in the order in which the structure lists them.", "The heat capacity and the diffusivity too are the vibrations' alone.", "Wavevectors q are in the reciprocal axes of the conventional cell.", "The remaining notes are on the crystal's structure and ground state.", "r²SCAN+U can choose the wrong magnetic order, or give one to a crystal that really has none."], "caution": "Some of these results are doubtful; see the notes after them.", "structure": {"cell": {"a": 7.322, "b": 7.829, "c": 7.677, "beta": 115.61}, "sites": [["Ag", "4a", 0, 0, 0], ["Fe", "4b", 0, 0.5, 0], ["F", "4e", 0, 0.4649, 0.25], ["F", "8f", 0.0289, 0.2608, 0.9776], ["F", "8f", 0.2086, 0.0273, 0.3774]], "relaxed_in": "r²SCAN+U (U = 2.5 eV on Fe)", "starting_structure": "a calculated one, made by putting other elements into a structure from the Materials Project or the Crystallography Open Database and relaxing it with the learned potential PET-OMat"}, "values": {"conductivity_W_per_m_K": 2.1, "conductivity_by_axis_W_per_m_K": {"a": 2.3, "b": 2.5, "c": 2.2}, "principal_conductivities_W_per_m_K": [1.2, 2.5, 2.7], "isotopically_pure_conductivity_W_per_m_K": 2.1, "conductivity_in_100_nm_grains_W_per_m_K": 2.0, "conductivity_by_axis_within_one_100_nm_grain_W_per_m_K": {"a": 2.1, "b": 2.4, "c": 2.1}, "frequency_below_which_heat_is_carried_in_100_nm_grains_cm-1": {"50%": 81, "90%": 348}, "percent_of_heat_by_the_lowest_three_branches_in_100_nm_grains": 39, "lattice_thermal_diffusivity_mm2_per_s": 0.85, "isochoric_heat_capacity_MJ_per_m3_K": 2.51, "heat_carriers": {"median_free_path_nm": 2.4, "median_speed_km_per_s": 2.1, "median_lifetime_ps": 1.2, "percent_of_heat_capacity_that_carries_half_the_heat": 5.4}, "heat_carriers_along_the_best_direction": {"median_speed_km_per_s": 1.8, "median_lifetime_ps": 1.4, "percent_of_heat_capacity_that_carries_half_the_heat": 2.8}, "heat_carriers_along_the_worst_direction": {"median_speed_km_per_s": 1.6, "median_lifetime_ps": 1.8, "percent_of_heat_capacity_that_carries_half_the_heat": 1.4}, "frequency_below_which_heat_is_carried_cm-1": {"50%": 74, "90%": 341}, "percent_of_heat_by_frequency_cm-1": {"0 to 50": 36, "50 to 100": 26, "100 to 150": 9, "150 to 200": 5, "200 to 250": 3, "250 to 300": 5, "300 to 350": 7, "350 to 400": 2, "400 to 450": 2, "over 450": 5}, "percent_of_heat_by_branch": {"1": 16, "2": 15, "3": 12, "4": 5, "5": 5, "6": 4, "7 to 42": 43}, "modes_that_carry_the_most_heat": [{"branch": 3, "at": "q = (1/7, 1/7, 0)", "equivalent_wavevectors": 4, "frequency_cm-1": 36, "speed_km_per_s": 4.7, "lifetime_ps": 8.3, "percent_of_heat": 2.3}, {"branch": 3, "at": "q = (1/7, 0, 0)", "equivalent_wavevectors": 2, "frequency_cm-1": 33, "speed_km_per_s": 4.9, "lifetime_ps": 7.3, "percent_of_heat": 1.4}, {"branch": 3, "at": "q = (1/7, 1/7, −1/7)", "equivalent_wavevectors": 4, "frequency_cm-1": 44, "speed_km_per_s": 4.5, "lifetime_ps": 4.9, "percent_of_heat": 1.3}, {"branch": 2, "at": "q = (0, 0, 1/7)", "equivalent_wavevectors": 2, "frequency_cm-1": 15, "speed_km_per_s": 2.2, "lifetime_ps": 31, "percent_of_heat": 1.1}, {"branch": 1, "at": "q = (1/7, 1/7, 0)", "equivalent_wavevectors": 4, "frequency_cm-1": 19, "speed_km_per_s": 2.6, "lifetime_ps": 12, "percent_of_heat": 1.1}, {"branch": 2, "at": "q = (1/7, 0, 0)", "equivalent_wavevectors": 2, "frequency_cm-1": 18, "speed_km_per_s": 2.6, "lifetime_ps": 19, "percent_of_heat": 1.0}, {"branch": 2, "at": "q = (0, 1/7, 0)", "equivalent_wavevectors": 2, "frequency_cm-1": 13, "speed_km_per_s": 2.1, "lifetime_ps": 34, "percent_of_heat": 1.0}, {"branch": 1, "at": "q = (0, 0, 1/7)", "equivalent_wavevectors": 2, "frequency_cm-1": 8, "speed_km_per_s": 1.7, "lifetime_ps": 40, "percent_of_heat": 0.9}], "heat_capacity_weighted_anharmonic_linewidth_percent_of_frequency": 6.0, "cubic_forces_at_classical_thermal_displacements_percent_of_harmonic": 21, "four_phonon_percent_of_heat_carrying_phonons_scattering": 23, "tunnelling_percent_of_conductivity": 28}, "ground_state": {"method": "r²SCAN+U", "program": "dft", "energy_above_hull_meV_per_atom": 19, "magnetic_order": "antiferromagnetic"}, "notes_on_the_results": {"notes": ["The direction of the lowest principal value lies 31° from the normal to a and b.", "The conductivity would be 26% higher without four-phonon scattering, and 3% lower in the relaxation-time approximation.", "Our own correction for the longest sound waves, which phono3py's mesh samples poorly, gives 5% of the conductivity.", "The grains' walls are taken to scatter every phonon. The conductivity in grains includes 0.59 W/(m K) of tunnelling, which was calculated again with the walls' scattering added to the modes' widths. The values by axis within one grain include tunnelling.", "Tunnelling isn't calculated again for the mean values without four-phonon scattering and with one isotope of each element, but is held at 0.59 W/(m K).", "By the fitted force constants, the lowest optical mode at Γ is 52 cm⁻¹, moving the atoms mostly along b, with 48% of its kinetic energy on Ag, 31% on F (17% on F3 and 14% on F2) and 21% on Fe; and the lowest mode of the waves that double the cell, at q = (0, 0, 1/2), is 28 cm⁻¹, moving the atoms mostly along b, with 40% of its kinetic energy on F (19% on F2 and 13% on F3), 40% on Ag and 20% on Fe. Under 40 cm⁻¹ the fit can be off by tens of cm⁻¹, and can hide a weak instability. A mode can be low because its atoms are heavy, so these shares needn't show which atom is held most loosely.", "At 300 K its phonons are strongly damped. Heat then also shifts their frequencies, which is left out, and can change the value by a third or more.", "A separate calculation of its harmonic spectrum, by frozen waves, found no imaginary mode at its own wavevectors.", "The remaining notes are on the crystal's structure and ground state.", "The crystal has moments on Ag, which has no U, and in our tests on such compounds the gap in r²SCAN+U was typically a third of HSE06's."]}, "run_times": {"this_property": ["Drawing of randomly displaced supercells: 2 s on 4 vCPUs (AMD EPYC).", "r²SCAN+U single point, 104 runs (spin-polarised): from 14 s (42 atoms, 9 k-points) to 44 s (70 atoms, 9 k-points) on 16 vCPUs, summing to 44 min.", "PBEsol+U single point, 4 runs (14 atoms, spin-polarised): from 10 s (30 k-points, light settings) to 17 s (48 k-points) on 4 vCPUs (AMD EPYC), summing to 54 s.", "PBEsol+U single point (14 atoms, 243 k-points, spin-polarised): 19 s on 16 vCPUs (AMD EPYC).", "PBEsol+U search for the lowest filling of the orbitals, 2 runs (14 atoms, 18 k-points, spin-polarised, light settings): 11 to 15 s each on 4 vCPUs (AMD EPYC).", "PBEsol+U relaxation (14 atoms, 48 k-points, spin-polarised, 7 steps): 15 s on 16 vCPUs (AMD EPYC).", "PBEsol+U single point with band energies, 3 runs (14 atoms, 243 k-points, spin-polarised): from 19 s (bands at 17 k-points) to 41 s (bands at 191 k-points) on 16 vCPUs (AMD EPYC), summing to 88 s.", "PBEsol+U DFPT permittivity and Born charges with their ground state (14 atoms, 100 k-points, further k-points of its own for the field's response, spin-polarised): 3.3 min on 16 vCPUs (AMD EPYC).", "phono3py and FourPhonon, phonon Boltzmann transport with three-phonon scattering and randomly sampled four-phonon processes, after a fit of force constants to given forces (14 atoms, 686 three-phonon q-points): 6.3 min on 16 vCPUs (Intel Xeon).", "Together these used 15 vCPU-hours."]}}